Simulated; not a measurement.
{"formula": "Ag2WO4", "space_group": "Fd-3m", "property": "relaxed structure and ground state", "method": {"name": "revPBE+D3", "program": "dft", "in_general": "The crystal is relaxed with density functional theory in a plane-wave PAW code, using revPBE+D3, with spin. That is revPBE, a GGA functional, with the D3(BJ) correction for dispersion forces. DFT starts from a learned potential's guess (PET-MAD or PET-OMat) where that lies near the starting structure, and from the starting structure too where the guess goes far. A few collinear magnetic orders are tried wherever a moment survives, and the relaxation keeps the starting symmetry unless such an order lowers it. All this is at 0 K, for perfectly ordered crystals, without zero-point energy, spin–orbit coupling or a Hubbard U."}, "caution": "Some of these results are doubtful; see the notes after them.", "structure": {"origin_choice": 2, "cell": {"a": 9.406}, "sites": [["Ag", "16c", 0, 0, 0], ["W", "8b", 0.375, 0.375, 0.375], ["O", "32e", 0.2648, 0.2648, 0.2648]], "relaxed_in": "revPBE+D3", "starting_structure": "a calculated one from the Open Quantum Materials Database", "before_relaxation": {"space_group": "Fd-3m", "origin_choice": 2, "cell": {"a": 9.34}, "sites": [["Ag", "16c", 0, 0, 0], ["W", "8b", 0.375, 0.375, 0.375], ["O", "32e", 0.2635, 0.2635, 0.2635]]}}, "values": {"volume_Å3_per_atom": 14.86, "density_g_per_cm3": 7.4, "formation_energy_eV_per_atom": -1.132, "band_gap_eV": 1.75, "least_direct_gap_eV": 1.75, "magnetic_order": "none"}, "notes_on_the_results": {"notes": ["Relaxed Ag₂WO₄: space group Fd-3m, 14 atoms in the primitive cell, 14.86 Å³ per atom, 7.40 g/cm³", "Neighbours: Ag has 6 O at 2.50 Å [AgO₆ octahedron, angles 84 to 96°]. W has 4 O at 1.80 Å [WO₄ tetrahedron]. O has 1 W at 1.80 Å and 3 Ag at 2.50 Å. The shortest Ag–Ag distance is 3.33 Å and Ag–W 3.90 Å.", "Formation energy: −1.132 eV per atom, from fcc Ag (space group Fm-3m), bcc W (space group Im-3m) and O₂ molecules.", "D3's coefficients for W aren't steady in this crystal. As its lengths go from 85% to 102%, their change moves D3's energy by 63 meV per atom, by the program s-dftd3. In our tests of HSE06+D3, crystals in which it moved by over 8 meV per atom typically came out 2% larger in volume than in r²SCAN+rVV10, and others 3% smaller. So this cell and its energy may be false.", "Magnetism: no moments survive from a start with parallel spins.", "Band gap (revPBE+D3): 1.75 eV, direct, at Γ."], "on_the_method": {"caveats": ["D3's coefficients for W aren't steady in this crystal. As its lengths go from 85% to 102%, their change moves D3's energy by 63 meV per atom, by the program s-dftd3. In our tests of HSE06+D3, crystals in which it moved by over 8 meV per atom typically came out 2% larger in volume than in r²SCAN+rVV10, and others 3% smaller. So this cell and its energy may be false.", "D3's coefficients change steeply with this crystal's size, which may have given it a false cell, energy, modulus or magnetic order."]}}, "run_times": {"this_calculation": ["The learned potential PET-MAD, first guess at the structure, which DFT may not use (14 atoms): 17 s on 4 vCPUs (AMD EPYC).", "revPBE+D3 single point, 2 runs (14 atoms): 6 s (6×6×6 k-mesh) and 15 s (4×4×4 k-mesh, spin-polarised) on 4 vCPUs (AMD EPYC).", "revPBE+D3 relaxation (14 atoms, 4×4×4 k-mesh, 5 steps): 7 s on 4 vCPUs (AMD EPYC).", "revPBE+D3 single point with band energies, 2 runs (14 atoms, 4×4×4 k-mesh): 5 s (bands at 2 k-points) and 6 s (bands at 32 k-points) on 4 vCPUs (AMD EPYC).", "s-dftd3, D3 dispersion energies at several volumes (14 atoms): 1 s on 4 vCPUs (AMD EPYC).", "Together these used 3.8 vCPU-minutes."]}}